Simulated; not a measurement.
{"formula": "Cu2MgSiSe4", "space_group": "Pmn2_1", "property": "point defect", "of": {"defect": "Li on Mg's site"}, "method": {"name": "HSE06 supercell at one k-point, with the atoms relaxed from where r²SCAN left them after a search in PBEsol, and corrected for its size, with r²SCAN's changes of energy in a larger supercell of 160 atoms", "program": "VASP 6.6.1, with our DFT code for the band gap and the permittivities, and pydefect 0.10.1 for the correction", "known_error": "Only two deep acceptors' levels were checked, which were 0.06 and 0.13 eV deeper than measured; those tests had no larger supercell and no relaxation in the hybrid."}, "notes": ["Charges from +1 to −1 were calculated, in a supercell of 64 atoms whose images lie 12.3 Å apart. There, at one mean-value k-point, away from Γ, VASP relaxed 14 defect structures with PBEsol, and then, with r²SCAN, the best at each charge that the defect held. A relaxation stops, often at its first step in the second functional, once it is predicted to gain under 4 meV more in the first or 8 meV in the second, and that gain is counted. One that runs out of steps may have up to 50 meV left. The size correction (after Kumagai and Oba) uses a static permittivity of 8.8 to 9.3 by axis.", "Only the nearest neighbours are listed, so longer bonds may be left out.", "A shallow level's depth isn't the hybrid's own, since the model takes its mass and permittivity from the study in r²SCAN.", "The remaining notes are on the crystal's structure and ground state.", "r²SCAN puts Cu's and Ag's filled d levels too high, so such a compound's gap is typically 0.6 to 1.1 eV too narrow, and can close."], "caution": "Some of these results are doubtful; see the notes after them.", "structure": {"cell": {"a": 7.955, "b": 6.782, "c": 6.514}, "sites": [["Cu", "4b", 0.2474, 0.177, 0], ["Mg", "2a", 0, 0.3461, 0.4889], ["Si", "2a", 0, 0.6764, 0.9913], ["Se", "2a", 0, 0.3533, 0.8868], ["Se", "2a", 0, 0.6967, 0.344], ["Se", "4b", 0.2315, 0.8409, 0.8678]], "relaxed_in": "r²SCAN", "starting_structure": "a measured one from the Crystallography Open Database"}, "values": {"host_band_gap_eV": 2.18, "stable_charges": [0, -1], "transition_levels": [{"charges": "0/-1", "above_valence_band_eV": 0.11, "below_conduction_band_eV": 2.07, "kind": "shallow acceptor"}]}, "ground_state": {"method": "r²SCAN", "program": "our DFT code", "energy_above_hull_meV_per_atom": 14, "magnetic_order": "none"}, "notes_on_the_results": {"notes": ["VASP then relaxed the perfect cell and two of the defect's structures in HSE06, on the same lattice. The perfect cell's atoms moved by up to 0.02 Å, which gained 0.08 eV, and the defect's structures were given the same moves beforehand. The valence-band top is the perfect cell's highest level, moved by r²SCAN's step from its k-point to the true top. The gap of 2.18 eV is HSE06's by our DFT code on r²SCAN's structure, plus the 0.08 eV by which relaxing widened it at the cell's k-point.", "With r²SCAN, VASP also relaxed the states that are stable or nearly so in a larger supercell, of 160 atoms whose images lie 15.9 Å apart, and corrected them likewise. That changed their energies by 0.00 eV at −1. HSE06 wasn't run in that cell, and its energies at those charges are given the same changes.", "As the Fermi level rises through the gap, the defect's charge goes from 0 to −1. (0/−1) is shallow: no deeper state of its hole was found, and a hydrogen-like model with a calculated band mass of 0.65 free-electron masses binds it by roughly 0.11 eV. No positive state was found to be stable in the gap.", "Counting from the valence-band top, the study from r²SCAN's energies, in HSE06's gap of 2.10 eV on r²SCAN's structure, has (0/−1) shallow, about 0.11 eV from the valence-band top by a hydrogen-like model.", "At a charge of −1, it has 4 Se at 2.49 to 2.56 Å, where Mg had 4 Se at 2.55 to 2.60 Å.", "In HSE06 some of the charge is in a band at a charge of 0, so that state is left out.", "The defect's own relaxation in HSE06 gained 0.00 eV at −1.", "These further numbers aren't settled. A state at a charge of 0 isn't counted, since some of the charge is in a band. If it is counted, then by HSE06's own states, at 0 and −1, (0/−1) lies 0.20 eV above the valence-band top. The energy of so spread a hole depends on the cell. At its one k-point, the perfect crystal's highest filled level lies 0.12 eV below the valence-band top, and the hole gains up to 0.09 eV by exchange with itself."]}, "run_times": {"this_property": ["Our DFT code, r²SCAN single point (16 atoms, 36 k-points): 23 s on 4 vCPUs (AMD EPYC).", "Our DFT code, HSE06 single point with band energies (16 atoms, 54 k-points, bands at 5 k-points): 5.0 min on 16 vCPUs (AMD EPYC).", "Our DFT code, r²SCAN single point with band energies (16 atoms, 54 k-points, bands at 4 k-points): 20 s on 4 vCPUs (AMD EPYC).", "Our DFT code, r²SCAN DFPT Γ-point phonons, permittivity and Born charges with their ground state (16 atoms, 72 k-points, further k-points of its own for the field's response): 10 min on 4 vCPUs (Intel Xeon 6975P-C).", "pydefect, finite-size charge corrections, 15 runs: 2 to 3 s each on 4 vCPUs, summing to 35 s.", "Its runs, timed or not, include those on the perfect crystal, and the semilocal search for the defect's structures."]}}